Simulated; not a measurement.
{"formula": "LaScAu4", "space_group": "P4/mmm", "property": "electric field gradients and quadrupole couplings", "method": {"name": "r²SCAN", "program": "dft", "known_error": "These runs use's own PAW data, which differ from the ground state's."}, "notes": ["The gradients are for atoms at rest. Vzz is the tensor's principal value of largest size. A coupling is the size of eQVzz/h, for the isotope's tabulated quadrupole moment Q (Stone, IAEA, INDC(NDS)-0833, 2021). A site's number counts its element's sites in the structure's order.", "Spin–orbit coupling is left out, which can move the gradients at and beside Au. In our tests it moved some heavy elements' by next to nothing, and Bi's in Bi₂Se₃ by over half."], "caution": "Some of these results are doubtful; see the notes after them.", "structure": {"cell": {"a": 3.686, "c": 9.263}, "sites": [["La", "1a", 0, 0, 0], ["Sc", "1d", 0.5, 0.5, 0.5], ["Au", "2g", 0, 0, 0.3483], ["Au", "2h", 0.5, 0.5, 0.1911]], "relaxed_in": "r²SCAN", "starting_structure": "a calculated one from the Alexandria database"}, "values": {"sites": {"La": {"Vzz_1e21_V_per_m2": -6.01, "asymmetry": 0.0, "isotope": "139La", "quadrupole_coupling_size_MHz": 30.0, "highest_NQR_line_MHz": 6.42}, "Sc": {"Vzz_1e21_V_per_m2": -0.83, "asymmetry": 0.0, "isotope": "45Sc", "quadrupole_coupling_size_MHz": 4.44, "highest_NQR_line_MHz": 0.951}, "Au1": {"Vzz_1e21_V_per_m2": -8.69, "asymmetry": 0.0, "Vzz_axis": "along c (towards a neighbouring Au)", "isotope": "197Au", "quadrupole_coupling_size_MHz": 115, "highest_NQR_line_MHz": 57.5}, "Au2": {"Vzz_1e21_V_per_m2": -3.61, "asymmetry": 0.0, "Vzz_axis": "along c (towards a neighbouring Sc)", "isotope": "197Au", "quadrupole_coupling_size_MHz": 47.8, "highest_NQR_line_MHz": 23.9}}}, "ground_state": {"method": "r²SCAN", "program": "dft", "energy_above_hull_meV_per_atom": 87, "magnetic_order": "none"}, "notes_on_the_results": {"notes": ["By Löwdin's projections in the DFT code, Au1's d orbitals hold 9.67 electrons, and dxy + dx²−y² − (dxz + dyz)/2 − dz² is +0.02, with z along the axis of Vzz; Au2's d orbitals hold 9.63 electrons, and dxy + dx²−y² − (dxz + dyz)/2 − dz² is +0.03, with z along the axis of Vzz. These counts move charge from anions to cations, so they compare only between sites with like neighbours, and to about 0.03 electron. A positive imbalance makes Vzz more positive, but uneven p orbitals, which aren't counted, often outweigh it.", "The gradient at Au1 and Au2 is less sure than the known error says. Those of linear gold(I) were 11 to 38% too small, and those of square-planar gold(III) up to 1.9 mm/s off, most of all where the measured one is near zero.", "At La and Sc, a coarser mesh of k-points may change the gradient by up to a quarter, or by 0.04 × 10²¹ V/m² where it is small."]}, "run_times": {"this_property": ["r²SCAN single point with electric field gradients (6 atoms, 3,072 k-points): 59 s on 4 vCPUs (Intel Xeon).", "r²SCAN single point with electric field gradients on a coarser k-mesh as a check (6 atoms, 1,440 k-points): 21 s on 4 vCPUs (Intel Xeon).", "r²SCAN single point (6 atoms, 726 k-points): 12 s on 4 vCPUs (AMD EPYC).", "Together these used 6.1 vCPU-minutes."]}}